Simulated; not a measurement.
{"formula": "Y4RhCu3", "space_group": "Pmm2", "property": "relaxed structure and formation energy", "method": {"name": "r²SCAN", "program": "dft", "known_error": "On alloys and other crystals with few anions or none in our tests, it missed measured formation enthalpies by 0.05 eV per atom and volumes by 1.5% on average. Its competing phases and elements may have used one too. Put on one zero, their energies agreed within 0.13 meV per atom in nine of ten, but about one magnetic run in fifty ended in another state."}, "notes": ["A learned potential took the relaxation's first steps, and DFT finished it. No distortion of lower symmetry was looked for, except any that an order of spins or orbitals brings, so the crystal may be unstable against one.", "The hull is built from a list of measured and predicted phases of these elements, in the same method. Most of those were relaxed by a learned potential and then loosely by DFT, which in a few left the potential's cell as it was.", "In our tests the cohesive energies of 22 transition metals missed by 0.4 eV per atom on average, and a compound carries its elements' errors in proportion.", "The states at the Fermi level are averaged over about 0.1 eV.", "A label such as Y1 counts that element's sites, in the structure's order.", "The formation energy is relative to hcp Y (ferromagnetic in r²SCAN, unlike the real metal; the moments lower it by about 40 meV per atom), fcc Rh and fcc Cu.", "Our list of phases has no other structure of this formula, so none was compared."], "values": {"formation_energy_eV_per_atom": -0.41, "energy_above_hull_meV_per_atom": 3, "cohesive_energy_eV_per_atom": 4.61, "band_gap_eV": 0.0, "states_at_fermi_level_per_eV_per_atom": 0.61, "unenhanced_sommerfeld_coefficient_mJ_per_K2_per_mol_of_atoms": 1.45, "density_g_per_cm3": 6.28, "volume_Å3_per_atom": 21.46, "magnetic_order": "none", "dimensions_of_bonding": 3, "is_polar": true, "nearest_neighbours_Å": {"Cu–Cu": 2.62, "Rh–Cu": 2.72, "Y–Rh": 2.84, "Y–Cu": 2.87}, "neighbours": {"Y1": "1 Rh at 2.84 Å, 6 Cu (2 at 2.91 and 4 at 3.00 Å) and 6 Y at 3.67 Å", "Y2": "7 Cu (2 at 2.87, 1 at 2.95 and 4 at 2.99 Å) and 8 Y (2 at 3.67, 4 at 3.72 and 2 at 3.78 Å)", "Y3": "2 Rh at 2.91 Å, 5 Cu (4 at 2.96 and 1 at 3.06 Å) and 8 Y (2 at 3.56, 4 at 3.72 and 2 at 3.78 Å)", "Y4": "3 Cu (2 at 2.89 and 1 at 3.03 Å), 4 Rh at 2.96 Å and 6 Y (2 at 3.56 and 4 at 3.67 Å)", "Rh": "2 Cu at 2.72 Å and 7 Y (1 at 2.84, 2 at 2.91 and 4 at 2.96 Å)", "Cu1": "2 Rh at 2.72 Å and 7 Y (2 at 2.89, 1 at 2.95 and 4 at 2.96 Å)", "Cu2 and Cu3": "2 Cu at 2.62 Å and 7 Y at 2.87 to 3.06 Å"}, "shortest_distances_of_other_pairs_Å": {"Rh–Rh": 3.78}, "lowest_mixture_of_other_formulas": [{"formula": "YCu", "space_group": "Pnma", "share_of_atoms": 0.5, "formation_energy_eV_per_atom": -0.242, "structure_is_from": "the Materials Project"}, {"formula": "Y2RhCu", "space_group": "P2_1/m", "share_of_atoms": 0.5, "formation_energy_eV_per_atom": -0.583, "structure_is_from": "OQMD"}], "energy_above_that_mixture_meV_per_atom": 3}, "structure": {"cell": {"a": 3.781, "b": 4.399, "c": 10.318}, "sites": [["Y", "1a", 0, 0, 0], ["Y", "1b", 0, 0.5, 0.2843], ["Y", "1c", 0.5, 0, 0.5104], ["Y", "1d", 0.5, 0.5, 0.7823], ["Rh", "1a", 0, 0, 0.7245], ["Cu", "1b", 0, 0.5, 0.5699], ["Cu", "1c", 0.5, 0, 0.214], ["Cu", "1d", 0.5, 0.5, 0.0755]], "relaxed_in": "r²SCAN", "before_relaxation": {"source": "a calculated one from the Alexandria database", "space_group": "Pmm2", "cell": {"a": 3.77, "b": 4.417, "c": 10.475}, "sites": [["Y", "1a", 0, 0, 0], ["Y", "1b", 0, 0.5, 0.2861], ["Y", "1c", 0.5, 0, 0.5101], ["Y", "1d", 0.5, 0.5, 0.7835], ["Rh", "1a", 0, 0, 0.7252], ["Cu", "1b", 0, 0.5, 0.5691], ["Cu", "1c", 0.5, 0, 0.216], ["Cu", "1d", 0.5, 0.5, 0.075]]}}, "notes_on_the_results": {"notes": ["The relaxed crystal is itself among the listed phases, one from Alexandria.", "No lower state came from starting with parallel or opposed spins."]}, "run_times": {"relaxation_and_ground_state": ["The learned potential PET-MAD, first guess at the structure, which DFT may not use (8 atoms): 12 s on 4 vCPUs (AMD EPYC).", "r²SCAN single point, 8 runs (8 atoms): from 18 s (192 k-points, light settings) to 52 s (192 k-points, spin-polarised, light settings) on 4 vCPUs (AMD EPYC), summing to 4.3 min.", "r²SCAN single point, 4 runs (16 atoms, 96 k-points, spin-polarised, light settings): 28 to 52 s each on 16 vCPUs (AMD EPYC), summing to 2.3 min.", "r²SCAN relaxation (8 atoms, 210 k-points, 5 steps): 13 s on 16 vCPUs (AMD EPYC).", "r²SCAN single point with band energies (8 atoms, 252 k-points, bands at 243 k-points): 19 s on 16 vCPUs (AMD EPYC).", "Together these used 64 vCPU-minutes."]}}